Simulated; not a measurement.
{"conductor": "Al (fcc)", "boundary": "Σ5 (670)/(9-20)[001] asymmetric tilt boundary", "disorientation_deg": 36.9, "series": ["The resistance of grain boundaries in Al (fcc): the misorientation of the (310) twin, on other planes through [001]", "The resistance of the Σ5 (670)/(9-20)[001] asymmetric tilt boundary in cubic conductors"], "method": "Landauer transmission at zero bias between two semi-infinite perfect crystals, from plane-wave PAW DFT in our DFT code, in r²SCAN, PBEsol and LAK (the meta-GGA of Lebeda, Aschebrock and Kümmel), all on one structure. The junction's potential comes from a slab of 262 atoms, with about 15 Å or more of each crystal, k-points that span 38 Å or more, a Gaussian smearing of 0.1 eV and no search for lower electronic states. Each crystal's potential comes from a bulk run of its own. The plane waves fade out smoothly around 300 eV in r²SCAN, 300 eV in PBEsol and 570 eV in LAK. The conductance per area, G, is averaged over the electrons' energies at 300 K, with the atoms at rest, and is summed over 767 inequivalent k-points in r²SCAN, which the program refined. With G₁ and G₂ the perfect crystals' ballistic conductances, the specific resistance is 1/G − (1/G₁ + 1/G₂)/2, a formula that takes the arriving electrons' directions to be randomised. 1 fΩ m² is 10⁻¹⁵ Ω m². In r²SCAN, PBEsol and LAK we left out the program's second self-consistent run, at 300 K and on refined k-points.", "structure_found_by": "The clean boundary is flat, ordered and at 0 K. 1,569 trials on interatomic potentials, ranked by the learned potential PET-MAD, proposed its forms. r²SCAN relaxed the best in a periodic bicrystal, whose boundaries are about 15 Å apart, and this is the lowest that ended soundly, or the simplest that ties with it. It was then set between two perfect crystals at r²SCAN's lattice, which were held at the offset of that bicrystal's grains, and r²SCAN relaxed the 27 Å between them again, in a slab with about 7 Å or more of each.", "tests": "On 15 ordered grain boundaries in 11 conductors, 25 Å of each crystal in the slab changed the resistance by at most 0.5%. Relaxing a region about 10 Å thicker around each of those boundaries changed its resistance by at most 2%. As a second code, SIESTA with TBtrans repeated 200 of our smaller ordered boundaries in PBEsol, on the same structures and by the same formula. Of those, 95 had a guest, and 183 were drawn at random. It gave no result on 2 more. Our DFT code's whole resistance differed from SIESTA's by a median 1.3%, and by at most 20%.", "lab_check": "This method missed its lab check. As a share of what measured polycrystals show for each boundary crossed, which is itself uncertain by up to twofold, the median resistance of clean coincidence boundaries was about 90% in Al, 20% in Cu and 20% in Ni. Against less certain measurements it was about 50% in Au and 80% in Mo. Aluminium's coherent twin resisted 9 times as much as in its one measurement, in each of two programs. Earlier studies by this method missed too, as real boundaries in bulk metals resisted more than the calculated ones.", "results": {"r²SCAN": {"specific_resistance_fOhm_m2": 0.442, "conductance_per_fOhm_m2": 0.8676, "perfect_crystal's_ballistic_conductance_per_fOhm_m2": {"lower grain": 1.37, "upper grain": 1.45}, "percent_of_channels_reflected": {"lower grain": 36.6, "upper grain": 40.1}, "percent_that_must_reflect_for_want_of_a_channel_at_the_same_wavevector_of_this_cell": {"lower grain": 3.0, "upper grain": 8.0}, "program's_estimate_of_the_k_sum's_error_in_the_conductance_percent": 0.7}, "PBEsol": {"specific_resistance_fOhm_m2": 0.392, "conductance_per_fOhm_m2": 0.9412, "perfect_crystal's_ballistic_conductance_per_fOhm_m2": {"lower grain": 1.46, "upper grain": 1.53}, "percent_of_channels_reflected": {"lower grain": 35.3, "upper grain": 38.4}, "percent_that_must_reflect_for_want_of_a_channel_at_the_same_wavevector_of_this_cell": {"lower grain": 3.0, "upper grain": 7.0}, "program's_estimate_of_the_k_sum's_error_in_the_conductance_percent": 0.8}, "LAK": {"specific_resistance_fOhm_m2": 0.456, "conductance_per_fOhm_m2": 0.8472, "perfect_crystal's_ballistic_conductance_per_fOhm_m2": {"lower grain": 1.34, "upper grain": 1.42}, "percent_of_channels_reflected": {"lower grain": 36.8, "upper grain": 40.4}, "percent_that_must_reflect_for_want_of_a_channel_at_the_same_wavevector_of_this_cell": {"lower grain": 2.0, "upper grain": 8.0}, "program's_estimate_of_the_k_sum's_error_in_the_conductance_percent": 0.6}}, "range_across_methods_as_percent_of_their_mean": 14.8, "resistivity_that_one_such_boundary_across_a_line_every_10_nm_would_add_uOhm_cm": {"r²SCAN": 4.42, "PBEsol": 3.92, "LAK": 4.56}, "copper_calculated_likewise": {"boundary": "Σ5 (670)/(9-20)[001] asymmetric tilt boundary", "specific_resistance_fOhm_m2": {"r²SCAN": 0.196, "PBEsol": 0.194, "LAK": 0.201}, "this_boundary's_over_that": {"r²SCAN": 2.3, "PBEsol": 2.0, "LAK": 2.3}}, "the_boundary": {"about": "In r²SCAN, for the clean boundary in the periodic bicrystal. A bond joins atoms within 3.41 Å. An atom is disturbed if its neighbours lie, as a root mean square, over a tenth of the shortest bond from their places in either grain.", "lattice_constants_A": [3.995, 3.995, 3.995], "energy_J_m2": 0.691, "excess_volume_A3_per_A2": 0.51, "repeat's_area_A2": 73.6, "the_boundary's_plane_is": "no mirror or glide plane", "disturbed_atoms_per_nm2": 27.2, "net_bonds_missing_per_nm2": 16.3, "shortest_distances_A": {"bicrystal": {"Al–Al": 2.54}, "bulk": {"Al–Al": 2.82}}}, "its_electrons": {"method": "r²SCAN", "percent_reflected_at_0.15_eV_below_the_Fermi_level_at_it_and_0.15_eV_above": [37, 38, 38]}, "structure": {"repeat_in_the_plane_A": [[3.9947, 0.0, 0.0], [-1.9973, 18.4145, 0.0]], "lower_crystal": {"fills_the_heights_below_A": 1.099, "vectors_A": [[-3.9947, 0.0, 0.0], [-1.9973, -18.4145, 0.0], [0.0, -2.8163, 0.2166]], "atoms_A": [["Al", 0.999, 10.615, 7.056]]}, "atoms_between_A": [["Al", 0.999, 12.997, 1.213], ["Al", 0.999, 10.186, 1.434], ["Al", 0.999, 7.368, 1.648], ["Al", 0.999, 4.553, 1.868], ["Al", 0.999, 1.735, 2.086], ["Al", -0.998, 17.336, 2.309], ["Al", -0.998, 14.523, 2.52], ["Al", -0.997, 11.708, 2.732], ["Al", 2.997, 8.891, 2.945], ["Al", 2.997, 6.073, 3.159], ["Al", 2.997, 3.252, 3.376], ["Al", 2.998, 0.433, 3.598], ["Al", 1.0, 16.036, 3.822], ["Al", 1.001, 13.225, 4.033], ["Al", 1.001, 10.409, 4.243], ["Al", 1.001, 7.593, 4.451], ["Al", 1.001, 4.772, 4.664], ["Al", 1.001, 1.95, 4.885], ["Al", -0.996, 17.551, 5.115], ["Al", -0.996, 14.739, 5.338], ["Al", -0.996, 11.928, 5.546], ["Al", 2.999, 9.109, 5.751], ["Al", 2.999, 6.289, 5.957], ["Al", 2.999, 3.468, 6.173], ["Al", 2.999, 0.647, 6.406], ["Al", 1.002, 16.253, 6.642], ["Al", 1.002, 13.441, 6.857], ["Al", 1.002, 10.629, 7.06], ["Al", 1.002, 7.811, 7.261], ["Al", 1.002, 4.989, 7.469], ["Al", 1.002, 2.162, 7.688], ["Al", -0.995, 17.765, 7.947], ["Al", -0.995, 14.954, 8.168], ["Al", -0.994, 12.146, 8.37], ["Al", -0.994, 9.326, 8.568], ["Al", 3.0, 6.505, 8.765], ["Al", 3.0, 3.683, 8.985], ["Al", 3.001, 0.856, 9.238], ["Al", 1.003, 16.467, 9.484], ["Al", 1.004, 13.659, 9.696], ["Al", 1.004, 10.846, 9.875], ["Al", 1.004, 8.031, 10.074], ["Al", 1.004, 5.204, 10.28], ["Al", 1.004, 2.376, 10.457], ["Al", -0.993, 17.976, 10.785], ["Al", -0.993, 15.168, 10.986], ["Al", -0.993, 12.366, 11.199], ["Al", -0.993, 9.544, 11.386], ["Al", 3.002, 6.711, 11.532], ["Al", 3.002, 3.914, 11.793], ["Al", 3.002, 1.056, 12.065], ["Al", 1.005, 16.697, 12.348], ["Al", 1.005, 13.883, 12.564], ["Al", 1.005, 11.058, 12.663], ["Al", 1.005, 8.243, 12.891], ["Al", 1.005, 5.387, 13.134], ["Al", 1.005, 2.645, 13.154], ["Al", -0.99, 18.158, 13.717], ["Al", -0.992, 15.345, 13.796], ["Al", -0.991, 12.63, 14.081], ["Al", 3.003, 6.949, 14.238], ["Al", -0.991, 9.713, 14.25], ["Al", 3.005, 3.96, 14.786], ["Al", 1.007, 11.306, 15.331], ["Al", 1.011, 1.805, 15.555], ["Al", 1.01, 18.248, 15.72], ["Al", 1.009, 14.205, 15.727], ["Al", 1.008, 8.247, 15.873], ["Al", -0.987, 16.299, 16.213], ["Al", 3.009, 6.087, 16.636], ["Al", 1.011, 4.182, 16.893], ["Al", -0.988, 12.358, 16.967], ["Al", 3.009, 2.208, 17.348], ["Al", 1.012, 10.362, 17.704], ["Al", 1.012, 0.216, 17.784], ["Al", 3.009, 8.479, 17.976], ["Al", 1.012, 16.649, 18.085], ["Al", -0.985, 14.701, 18.433], ["Al", 1.012, 6.546, 18.448], ["Al", 3.01, 4.55, 18.914], ["Al", 1.012, 12.826, 18.957], ["Al", 1.013, 2.61, 19.296], ["Al", -0.985, 10.869, 19.507], ["Al", 3.01, 0.646, 19.699], ["Al", 1.013, 8.883, 19.999], ["Al", -0.984, 17.098, 20.094], ["Al", 1.013, 15.168, 20.467], ["Al", 3.011, 6.954, 20.4], ["Al", 1.013, 5.0, 20.825], ["Al", -0.984, 13.25, 20.954], ["Al", 3.011, 3.031, 21.243], ["Al", 1.014, 11.308, 21.435], ["Al", 1.014, 1.077, 21.649], ["Al", -0.983, 9.351, 21.902], ["Al", 1.014, 17.54, 22.06], ["Al", 1.014, 7.38, 22.342], ["Al", -0.983, 15.605, 22.48], ["Al", 3.012, 5.425, 22.765], ["Al", 1.015, 13.676, 22.927], ["Al", 1.015, 3.464, 23.187], ["Al", -0.983, 11.732, 23.375], ["Al", 3.012, 1.509, 23.6], ["Al", 1.015, 9.775, 23.83], ["Al", -0.982, 17.977, 24.027], ["Al", 3.013, 7.814, 24.273], ["Al", 1.015, 16.038, 24.447], ["Al", 1.016, 5.856, 24.704], ["Al", -0.982, 14.099, 24.886], ["Al", 3.013, 3.899, 25.128], ["Al", 1.016, 12.154, 25.329], ["Al", 1.016, 1.948, 25.552], ["Al", -0.981, 10.204, 25.767], ["Al", 3.014, 0.002, 25.975], ["Al", 1.017, 8.248, 26.21], ["Al", -0.981, 16.473, 26.408], ["Al", 3.014, 6.294, 26.643], ["Al", 1.017, 14.53, 26.838], ["Al", 1.017, 4.339, 27.067], ["Al", -0.98, 12.584, 27.274], ["Al", 3.014, 2.39, 27.496], ["Al", 1.017, 10.634, 27.709], ["Al", 1.017, 0.443, 27.925], ["Al", 3.015, 8.68, 28.144], ["Al", 1.018, 16.912, 28.352]], "upper_crystal": {"fills_the_heights_above_A": 28.469, "vectors_A": [[-3.9947, 0.0, 0.0], [1.9973, -18.4145, 0.0], [-1.9973, 8.2323, 0.2166]], "atoms_A": [["Al", 1.018, 7.368, 22.295]]}}, "run_times": ["r²SCAN relaxation between two leads, in our DFT code (188 atoms): 282 s on 32 vCPUs (AMD EPYC 9755).", "r²SCAN transmission in our DFT code (262 atoms): 2,968 s on 32 vCPUs (AMD EPYC).", "PBEsol transmission in our DFT code (262 atoms): 2,353 s on 32 vCPUs (AMD EPYC).", "LAK transmission in our DFT code (262 atoms): 19,974 s on 32 vCPUs (Intel Xeon)."]}